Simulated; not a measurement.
{"formula": "LaAlO3", "space_group": "R-3c", "property": "core-level binding energy in X-ray photoemission", "of": {"line": "Al 2p3/2"}, "method": {"name": "HSE06 without the valence electrons' spin–orbit coupling, with a core electron taken out of one atom in a supercell of 80 atoms, and the valence electrons relaxed (ΔSCF)", "program": "dft", "known_error": "In our tests without moments, this calculation in HSE06 missed 25 measured lines of B to Ti by 0.45 eV on average, mostly on the low side."}, "notes": ["The hole leaves the supercell charged. The DFT code adds 0.49 eV for its periodic images, with the electrons' permittivity of 4.4 that it gives in r²SCAN.", "Counted from the valence band's top, an energy tells as much of that top as of the atom's charge, and a spectrum that is counted from the Fermi level would lie higher.", "The energies are the calculation's own, with no measured line to set their scale. In the supercell, the DFT code's search for a lower state of the electrons was off. Satellites, vibrations and surfaces are left out.", "The remaining notes are on the crystal's structure and ground state.", "The gap in r²SCAN is typically 20 to 30% too narrow, by our tests."], "values": {"binding_energy_from_the_valence_band_top_eV": 70.86, "counted_from": "the valence band's top"}, "structure": {"cell": {"a": 5.368, "c": 13.11}, "sites": [["La", "6a", 0, 0, 0.25], ["Al", "6b", 0, 0, 0], ["O", "18e", 0.4704, 0, 0.25]], "relaxed_in": "r²SCAN", "starting_structure": "a measured one from the Crystallography Open Database"}, "ground_state": {"method": "r²SCAN", "program": "dft", "energy_above_hull_meV_per_atom": 0, "magnetic_order": "none"}, "notes_on_the_results": {"notes": ["The same calculation in plain r²SCAN gives 73.19 eV. Part of that difference is the core's own, and alike in all of the element's crystals."]}, "run_times": {"this_property": ["HSE06 single point (10 atoms, 72 k-points): 8 s on 16 vCPUs (AMD EPYC).", "r²SCAN DFPT permittivity and Born charges with their ground state (10 atoms, 108 k-points, 108-point k-mesh for the density and further k-points of its own for the field's response): 36 s on 4 vCPUs (Intel Xeon).", "pydefect, image-charge correction: 2 s on 4 vCPUs (AMD EPYC).", "HSE06 ΔSCF core-level binding energy from a ground state and a spin-polarised core-hole run (80 atoms, 9 k-points): 18 min on 16 vCPUs (AMD EPYC).", "r²SCAN single point (10 atoms, 72 k-points): 4 s on 4 vCPUs (AMD EPYC).", "r²SCAN ΔSCF core-level binding energy from a ground state and a spin-polarised core-hole run (80 atoms, 9 k-points): 29 s on 16 vCPUs (AMD EPYC).", "Together these used 4.9 vCPU-hours."]}}